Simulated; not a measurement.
{"formula": "Cs2(PF6)I", "space_group": "R-3m", "property": "orbital make-up of the electronic states", "method": {"name": "r²SCAN, with Löwdin's projections of the states", "program": "our DFT code", "known_error": "In our tests on 61 crystals, our DFT code and VASP agreed within 0.05 eV on a centre and 1 point on a share nine times in ten, but another choice of orbitals often changes a share by 10 to 60% of itself, and typically moves a centre by 0.1 eV, or by 0.3 for an early metal's d and 0.7 for a metal's p."}, "notes": ["Our DFT code projects the states on free atoms' orbitals, made orthogonal by Löwdin's method, and our own script averages over energy, so counts and shares are approximate.", "A shell's centre is the mean energy of the middle 80% of its filled states, over all its element's atoms, and its marks are the means around their 10% and 90% points. Its count includes its share of the bonds, so a formally empty shell has one too.", "What a shell has below the lowest energy that is counted, as in the 2s bands of N, O and F, is left out, so its count can be short.", "Energies are from the valence-band top, and states are counted down to −12 eV, or −17 for Cs 5p. A shell may have gaps between its marks, so its centre is a mean and needn't be a level. Weight in a distant band can pull a mark far out, and the centre too.", "The shares of the highest filled and the lowest empty state are means over any states that are degenerate with them. Those within 0.3 eV can differ, since a flatter band nearby can outweigh that state.", "The empty d shell of Cs isn't projected on, so the other atoms' shares take in part of that weight.", "These states are calculated without spin–orbit coupling, which would split Cs 5p and I 5p.", "The remaining notes are on the crystal's structure and ground state.", "The gap of a halide in r²SCAN is typically 25 to 35% too narrow, by our tests.", "With spin–orbit coupling a gap in r²SCAN is usually too narrow, so it needn't be nearer the real one than the gap without."], "caution": "Some of these results are doubtful; see the notes after them.", "values": {"filled_shells": {"Cs 5p": {"electrons_per_atom": 6.0, "centre_eV": -6.9, "lower_mark_eV": -7.3, "upper_mark_eV": -6.1}, "P 3p": {"electrons_per_atom": 0.8, "centre_eV": -8.66, "lower_mark_eV": -8.8, "upper_mark_eV": -8.4}, "I 5p": {"electrons_per_atom": 5.8, "centre_eV": -0.12, "lower_mark_eV": -0.3, "upper_mark_eV": 0.0}, "F 2p": {"electrons_per_atom": 5.6, "centre_eV": -5.56, "lower_mark_eV": -8.8, "upper_mark_eV": -3.6}}, "shares_within_0.3_eV_of_the_valence_band_top_percent": {"I 5p": 95, "the rest": 5}, "shares_within_0.3_eV_of_the_conduction_band_bottom_percent": {"F 2p": 3, "I 5p": 1, "the rest": 97}, "shares_of_the_highest_filled_state_percent": {"I 5p": 98, "the rest": 1}, "shares_of_the_lowest_empty_state_percent": {"F 2p": 2, "the rest": 98}}, "structure": {"cell": {"a": 5.535, "c": 57.483}, "sites": [["Cs", "6c", 0, 0, 0.1228], ["Cs", "6c", 0, 0, 0.2899], ["P", "3a", 0, 0, 0], ["P", "3b", 0, 0, 0.5], ["I", "6c", 0, 0, 0.4163], ["F", "18h", 0.1379, 0.8621, 0.0162], ["F", "18h", 0.138, 0.862, 0.4838]], "relaxed_in": "r²SCAN", "starting_structure": "a calculated one from the Alexandria database"}, "ground_state": {"method": "r²SCAN", "program": "our DFT code", "energy_above_hull_meV_per_atom": 4, "magnetic_order": "none"}, "notes_on_the_results": {"notes": ["The highest energy at which Cs 5p holds most of the states is −6.78 eV, and the next band begins 0.05 eV above that.", "The rest of the states lies in shells that aren't named, such as most elements' outer s, or in no orbital, as between the atoms. At the conduction-band bottom it is so large that the named shells are a poor description. Most metals' empty p shells aren't projected on, so their neighbours' counts and shares take in part of that weight."]}, "run_times": {"this_property": ["Our DFT code, r²SCAN single point with density of states (20 atoms, 6×6×6 k-mesh, 12×12×12 k-mesh for the density of states): 86 s on 16 vCPUs (Intel Xeon)."]}}